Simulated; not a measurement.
{"formula": "Cu3Co9O16", "space_group": "R3m", "property": "band gap", "method": {"name": "HSE06, without phonons or spin–orbit coupling", "program": "dft", "known_error": "In our tests HSE06 and r²SCAN disagreed on which magnets are half-metals, as on Co₂MnSi and Co₂FeSi, and we have no test of one spin's gap against measurement."}, "notes": ["HSE06 exaggerates a metal's splitting of the spins, and can make a half-metal of one that really has no such gap, or no moments.", "The calculation keeps the crystal's symmetry, so it could miss a gap that needs orbitals or charges to order, or atoms to pair.", "The remaining notes are on the crystal's structure and ground state.", "r²SCAN binds monovalent Cu in oxides too weakly against divalent Cu and the metal, by about 0.1 eV for each Cu atom in our test against measurement. So it makes Cu₂O unstable against CuO and Cu, though the real one is stable.", "r²SCAN+U can choose the wrong magnetic order, or give one to a crystal that really has none."], "caution": "Some of these results are doubtful; see the notes after them.", "values": {"band_gap_eV": 0.0, "gap_of_one_spin_eV": 1.72, "sizes_of_the_largest_moments_within_atomic_spheres_μB": {"Co": 2.52, "Cu": 1.05, "O": 0.19}}, "structure": {"cell": {"a": 5.718, "c": 28.05}, "sites": [["Cu", "3a", 0, 0, 0], ["Cu", "3a", 0, 0, 0.125], ["Cu", "3a", 0, 0, 0.3117], ["Co", "3a", 0, 0, 0.4991], ["Co", "3a", 0, 0, 0.6245], ["Co", "3a", 0, 0, 0.8114], ["Co", "9b", 0.1659, 0.8341, 0.8939], ["Co", "9b", 0.1669, 0.8331, 0.396], ["O", "3a", 0, 0, 0.1921], ["O", "3a", 0, 0, 0.4302], ["O", "3a", 0, 0, 0.6942], ["O", "3a", 0, 0, 0.9292], ["O", "9b", 0.1476, 0.8524, 0.7683], ["O", "9b", 0.1512, 0.8488, 0.2654], ["O", "9b", 0.1822, 0.8178, 0.0239], ["O", "9b", 0.1854, 0.8146, 0.5218]], "relaxed_in": "r²SCAN+U (U = 2.3 eV on Co)", "starting_structure": "a calculated one from the Alexandria database"}, "ground_state": {"method": "r²SCAN+U", "program": "dft", "energy_above_hull_meV_per_atom": 22, "band_gap_eV": 0.0, "magnetic_order": "ferrimagnetic"}, "notes_on_the_results": {"notes": ["Those differ slightly, which adds to the error of any difference between the runs, and can by itself fail a check.", "The valence and conduction bands overlap, by at least 0.13 eV.", "It is a half-metal in HSE06: the minority spin has a gap of 1.72 eV, with the Fermi level about 1.0 eV above the gap's lower edge.", "HSE06's state is the lower of two that were found with the d or f orbitals filled differently, by 24 meV per atom.", "In r²SCAN+U it is a half-metal too.", "The remaining notes are on the crystal's structure and ground state.", "By learned potentials' estimate, a mixture with Cu₅Co₁₉O₃₂ (structure by analogy, space group R3m), which is not calculated here, lies about 3 meV per atom below the lowest calculated mixture of competing phases. That is too little for an estimate to count, so the energy above the hull may be too low. The estimate rests on a structure that a learned potential relaxed, and DFT didn't.", "The Cu ions lie on a symmetry axis and, by a rough count from the net moment, may have their d level partly filled. Uniform strains that split it led to no clearly lower state, but no run started from a Jahn–Teller distortion that alternates from ion to ion. So r²SCAN+U could have missed a gap that needs such a distortion, or an order of the orbitals or charges.", "The crystal comes out as a metal with its U, which suits insulators: a U favours moments, and an order of charges or orbitals that would open a gap can be missed."]}, "run_times": {"this_property": ["HSE06 single point with band energies, 2 runs (28 atoms, 64 k-points, spin-polarised): 7.7 min (bands at 7 k-points) and 13 min (bands at 6 k-points) on 32 vCPUs (Intel Xeon).", "PBEsol+U single point (28 atoms, 16 k-points, spin-polarised): 37 s on 4 vCPUs (Intel Xeon).", "PBEsol+U search for the lowest filling of the orbitals (28 atoms, 16 k-points, spin-polarised, light settings): 4.5 min on 4 vCPUs (Intel Xeon).", "PBEsol+U single point, 5 runs (28 atoms, 16 k-points, spin-polarised): 11 to 22 s each on 4 vCPUs (Intel Xeon), summing to 99 s.", "Together these used 11 vCPU-hours."]}}